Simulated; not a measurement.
{"formula": "NbZn3", "space_group": "Pm-3m", "property": "surface energy and work function", "of": {"face": "(1 1 1)", "termination": "NbZn3, with NbZn3 at 2.25 Å beneath it as cut"}, "method": {"name": "r²SCAN on a slab", "program": "dft", "known_error": "In our r²SCAN tests, work functions were 0.2 eV too low on average and up to 0.7 (37 faces of 16 crystals), and five elements' mean surface energies within 21% of measurement; compounds' are untested."}, "notes": ["The surface stress is rough: in our test on one face of a metal, it went from 0.8 to 1.9 N/m with the mesh and the thickness.", "The cut breaks 22.8 Nb–Zn (2.76 Å) and 22.8 Zn–Zn (2.76 Å) bonds per nm², for the two new faces together.", "The slab is bare and stoichiometric. A learned potential (PET-OMat) chose its cut and starting positions, from which r²SCAN relaxed it. A reconstruction may have been missed, and no other thickness was tried."], "values": {"surface_energy_J_per_m2": 2.08, "work_function_eV": 4.07, "tensile_surface_stress_averaged_over_directions_N_per_m": 1.2, "outer_atoms_move_out_from_slab_middle_A": {"Nb": -0.06, "Zn": -0.01}}, "structure": {"cell": {"a": 3.901}, "sites": [["Nb", "1a", 0, 0, 0], ["Zn", "3c", 0, 0.5, 0.5]], "relaxed_in": "r²SCAN", "starting_structure": "a measured one from the Crystallography Open Database", "slab": {"atoms": 28, "thickness_A": 15.8, "surface_cell": {"a": 5.52, "b": 5.52, "gamma": 60.0}}}, "ground_state": {"method": "r²SCAN", "program": "dft", "energy_above_hull_meV_per_atom": 0, "magnetic_order": "none"}, "run_times": {"this_property": ["The learned potential PET-OMat, first guess at the structure, which DFT may not use (4 atoms): 11 s on 4 vCPUs (AMD EPYC).", "The learned potential PET-OMat, screening and relaxations of candidate slabs, 3 runs (at most 112 atoms): from 24 s (1 face) to 66 s (8 faces) on 16 vCPUs (Intel Xeon), summing to 2.0 min.", "r²SCAN relaxation in a fixed cell, 4 runs (cell with vacuum): from 16 s (16 atoms, 100 k-points, 5 steps) to 46 s (48 atoms, 35 k-points, 4 steps) on 16 vCPUs (AMD EPYC), summing to 1.9 min.", "r²SCAN single point, 3 runs (cell with vacuum): from 17 s (28 atoms, 100 k-points) to 55 s (48 atoms, 70 k-points) on 16 vCPUs (AMD EPYC), summing to 1.8 min.", "r²SCAN single point, 5 runs: from 18 s (4 atoms, 3,332 k-points) to 47 s (8 atoms, 1,680 k-points) on 4 vCPUs (AMD EPYC), summing to 3.0 min.", "Together these used 1.7 vCPU-hours.", "These runs were for 4 cuts of its faces together."]}}